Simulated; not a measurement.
{"formula": "NiGe2", "space_group": "Cmce", "property": "plasma frequency and Fermi velocity", "method": {"name": "r²SCAN", "program": "The DFT code and BoltzTraP2 26.3.1", "known_error": "In our tests on 28 metals, its plasma frequencies missed the measured ones by 13% in the median and were mostly too high, most of all in the magnets Fe and FeSn, at 1.7 and 2.6 times the measured."}, "notes": ["BoltzTraP2 interpolated the bands from 492 irreducible k-points. The sums over the Fermi surface are at 300 K, without spin–orbit coupling. The plasma frequency is Drude's, unscreened. All electrons are taken to have one mean free path λ, which isn't calculated. Correlations that make electrons heavier are left out.", "The remaining notes are on the crystal's structure and ground state.", "A real form can lie above another if it is made at high pressure or temperature. DFT can also misrank two forms, as r²SCAN puts rutile above anatase, and hcp Co above bcc."], "values": {"plasma_frequency_eV": 5.18, "rms_fermi_velocity_1e5_m_per_s": 6.47, "resistivity_times_mean_free_path_1e-16_ohm_m2": 12.9, "lowest_plasma_frequency_eV": 3.59, "highest_plasma_frequency_eV": 5.9, "resistivity_times_mean_free_path_along_best_axis_1e-16_ohm_m2": 10.6, "resistivity_times_mean_free_path_along_worst_axis_1e-16_ohm_m2": 21.7}, "structure": {"cell": {"a": 10.785, "b": 5.743, "c": 5.737}, "sites": [["Ni", "8d", 0.1156, 0, 0], ["Ge", "8e", 0.25, 0.2443, 0.25], ["Ge", "8f", 0, 0.1546, 0.3434]], "relaxed_in": "r²SCAN", "starting_structure": "a calculated one from the Materials Project"}, "ground_state": {"method": "r²SCAN", "program": "dft", "energy_above_hull_meV_per_atom": 89, "magnetic_order": "none"}, "notes_on_the_results": {"notes": ["The plasma frequency is 5.90 eV along c, 5.73 along b and 3.59 along a, with a root mean square of 5.18.", "The resistivity times λ is 10.6 × 10⁻¹⁶ Ω m² along c, 10.9 along b and 21.7 along a, with a harmonic mean of 12.9.", "The remaining notes are on the crystal's structure and ground state.", "Another structure of this formula, one built by analogy with a form of NiSi₂, in space group Fm-3m, lies 26 meV per atom below the crystal."]}, "run_times": {"this_property": ["r²SCAN single point with band energies, 5 runs (12 atoms, 256 k-points): from 12 s (bands at 84 k-points) to 34 s (bands at 492 k-points) on 16 vCPUs, summing to 2.0 min.", "BoltzTraP2, band interpolation and Boltzmann transport, 3 runs (12 atoms, 5 bands): from 8 s (84 irreducible k-points) to 11 s (492 irreducible k-points) on 4 vCPUs (AMD EPYC), summing to 28 s.", "Together these used 35 vCPU-minutes."]}}